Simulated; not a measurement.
{"formula": "Cs6ZnBr8", "space_group": "R-3", "property": "refractive index and optical absorption", "method": {"name": "r²SCAN+rVV10 by independent particles, moved to HSE06's gap, without excitons, local fields, phonons or spin–orbit coupling", "program": "dft", "known_error": "In our tests on 54 crystals with direct gaps over 1.2 eV, it missed the refractive index measured below the gap by 3% on average, while Abbe numbers were about a quarter too high, and absorption near the edge was often only half the measured."}, "notes": ["The onsets rest on HSE06's gap, which is too narrow in such halides, and leave out excitons, which lower a real edge and so take back part of that error. In our tests on five, that gap lay from 1.5 eV under the measured edge of absorption to 0.3 above it.", "The remaining notes are on the crystal's structure and ground state.", "The gap of a halide in r²SCAN+rVV10 is typically 25 to 35% too narrow, by our tests."], "caution": "Some of these results are doubtful; see the notes after them.", "values": {"refractive_index_at_long_wavelengths": 1.72, "electronic_permittivity": 2.97, "refractive_index_at_589_nm": 1.76, "birefringence_at_long_wavelengths": 0.001, "birefringence_at_589_nm": 0.001, "abbe_number": 33, "onset_of_direct_absorption_at_1_per_μm_eV": 4.83, "onset_above_band_gap_eV": 0.05, "onset_of_direct_absorption_at_10_per_μm_eV": 5.07, "direct_absorption_at_589_nm_per_μm": 0, "efficiency_of_an_ideal_solar_cell_0.5_μm_thick_by_direct_absorption_percent": 0.0}, "structure": {"cell": {"a": 10.145, "c": 20.173}, "sites": [["Cs", "18f", 0.0238, 0.4143, 0.9155], ["Zn", "3a", 0, 0, 0], ["Br", "6c", 0, 0, 0.3514], ["Br", "18f", 0.0097, 0.2218, 0.0754]], "relaxed_in": "r²SCAN+rVV10", "starting_structure": "a guess, made by putting other elements into a known structure and scaling its cell"}, "ground_state": {"method": "r²SCAN+rVV10", "program": "dft", "energy_above_hull_meV_per_atom": 91, "magnetic_order": "none"}, "notes_on_the_results": {"notes": ["Every transition is moved up by 0.70 eV, which makes the least direct gap 4.82 eV, as in HSE06. The band gap in HSE06 is 4.78 eV, and without phonons nothing is absorbed between the two.", "The transition across r²SCAN+rVV10's least direct gap, at Γ, is allowed: its Kane energy 2|p|²/m is 3.19 eV, as a mean over polarisations (4.8 across c and 0.00 along c). That is summed over the 4 transitions within about 0.03 eV of the lowest.", "Some polarisation reaches 1 per μm at 4.82 eV, and at 4.98 eV all of them do, a spread of 0.16 eV. By axis, it is first reached at 4.82 eV across c and 4.98 eV along c.", "Up to 12 eV, the mean ε₂, smoothed by 0.1 eV, has peaks of 1.1 at 5.2 eV, 4.7 at 6.8 eV, 3.7 at 7.8 eV and 3.4 at 9.8 eV.", "Spin–orbit coupling, which is left out, narrows the least direct gap by 0.19 eV, and may move the onsets by as much."]}, "run_times": {"this_property": ["HSE06 single point with band energies (15 atoms, 16 k-points, bands at 3 k-points): 23 s on 16 vCPUs (Intel Xeon).", "r²SCAN+rVV10 single point with independent-particle optics (15 atoms, 32 k-points, 161 bands, k·p interpolation between the k-points): 1.8 min on 4 vCPUs (Intel Xeon).", "r²SCAN+rVV10 single point with independent-particle optics (15 atoms, 32 k-points, 1 k-point for the optics, 46 empty bands): 47 s on 4 vCPUs (Intel Xeon).", "Together these used 16 vCPU-minutes."]}}